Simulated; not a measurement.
{"material": "CuAu(101) on Si-ended RuSi(111) (caesium chloride structure)", "family": "metal films on silicides and a germanide", "design": {"metal": "CuAu(101)", "substrate": "RuSi(111):Si"}, "interface": "CuAu(101) on Si-ended RuSi(111) (caesium chloride structure)", "metal_structure": "L1₀", "model": "A clean film on a clean face, at 0 K. It is strained to a common cell with at least six of its atoms to a layer, and never to a smaller one or a multiple of that, even where the two lattices match, so it usually meets the face at many different sites. The work of adhesion is the work to part them, or twice the metal's surface energy if that is less. The contact angle follows from it by the Young–Dupré equation.", "method": "r²SCAN+rVV10 with PAW at 450 eV, in the DFT code. The learned potential PET-MAD searched for the face's reconstruction and the film's placing, and DFT relaxed the lowest that it found, with the ceramic's lower half held and the film's outer layers rigid. There is no dipole correction. Each material's crystal and surface energy, and an insulator's band edges, were calculated once beforehand, and aren't among this design's timed runs.", "check_against_measurements": {"summary": "No measurement of wetting was found for these crystals, so the values are unchecked. On insulating oxides and halides, the same method's changes were 0.73 J/m² off, against 0.84 for predicting none.", "properties": {}}, "warnings": ["This face's ending names its highest atoms, or an ionic crystal's highest cation, which needn't make up its whole outer plane.", "The film is perfectly ordered, and none of its elements is let gather at a face. Its contact angle is only formal."], "caution": "Some of these results are doubtful; see the notes after them.", "work_of_adhesion_J_per_m2": 2.49, "work_to_part_J_per_m2": 2.49, "work_to_part_before_sides_relax_J_per_m2": 2.89, "work_to_part_by_PET_MAD_J_per_m2": 2.05, "given_back_as_sides_relax_J_per_m2": {"film": 0.27, "ceramic": 0.14}, "contact_angle_degrees": 40, "metal_surface_energy_J_per_m2": 1.41, "ceramic_surface_energy_mean_of_both_faces_J_per_m2": 2.55, "first_layer_above_highest_ceramic_atom_angstrom": 1.83, "first_layer_to_nearest_ceramic_atom": {"Au–Ru": {"least_angstrom": 2.9, "mean_angstrom": 3.14, "film_atoms": 8, "film_atoms_near_the_least": 7, "near_means_within_angstrom": 0.35}, "Au–Si": {"least_angstrom": 2.34, "mean_angstrom": 2.5, "film_atoms": 8, "film_atoms_near_the_least": 7, "near_means_within_angstrom": 0.35}, "Cu–Ru": {"least_angstrom": 2.69, "mean_angstrom": 2.92, "film_atoms": 8, "film_atoms_near_the_least": 7, "near_means_within_angstrom": 0.35}, "Cu–Si": {"least_angstrom": 2.25, "mean_angstrom": 2.4, "film_atoms": 8, "film_atoms_near_the_least": 7, "near_means_within_angstrom": 0.35}}, "in_the_top_angstrom_of_a_cell_of_the_bare_face": "1 Si and 1 Ru", "area_angstrom2": 102.5, "film_principal_strains": [0.0192, -0.0257], "angle_as_laid_between_film_shortest_in_plane_bond_and_face_shortest_repeat_degrees": 4.7, "k_mesh": [4, 2, 1], "crystals": ["RuSi is indexed in Pm-3m, with a = 2.908 Å, as DFT relaxed it. It started from the Materials Project's entry mp-381, which PET-MAD relaxed first.", "CuAu is indexed in P4/mmm, with a = 2.845 Å, c = 3.533 Å, as DFT relaxed it. It started from the Crystallography Open Database's entry 9004223, which PET-MAD relaxed first."], "structure_relaxed_by_PET_MAD": {"cell_angstrom": [[6.169, 3.562, 0.0], [-10.282, 10.685, 0.0], [0.0, 0.0, 26.94]], "elements": ["Ru", "Ru", "Ru", "Ru", "Ru", "Ru", "Ru", "Si", "Si", "Si", "Si", "Si", "Si", "Si", "Ru", "Ru", "Ru", "Ru", "Ru", "Ru", "Ru", "Si", "Si", "Si", "Si", "Si", "Si", "Si", "Ru", "Ru", "Ru", "Ru", "Ru", "Ru", "Ru", "Si", "Si", "Si", "Si", "Si", "Si", "Si", "Ru", "Ru", "Ru", "Ru", "Ru", "Ru", "Ru", "Si", "Si", "Si", "Si", "Si", "Si", "Si", "Ru", "Ru", "Ru", "Ru", "Ru", "Ru", "Ru", "Si", "Si", "Si", "Si", "Si", "Si", "Si", "Cu", "Cu", "Cu", "Cu", "Cu", "Cu", "Cu", "Cu", "Au", "Au", "Au", "Au", "Au", "Au", "Au", "Au", "Cu", "Cu", "Cu", "Cu", "Cu", "Cu", "Cu", "Cu", "Au", "Au", "Au", "Au", "Au", "Au", "Au", "Au", "Cu", "Cu", "Cu", "Cu", "Cu", "Cu", "Cu", "Cu", "Au", "Au", "Au", "Au", "Au", "Au", "Au", "Au", "Cu", "Cu", "Cu", "Cu", "Cu", "Cu", "Cu", "Cu", "Au", "Au", "Au", "Au", "Au", "Au", "Au", "Au"], "positions_angstrom": [[-8.226, 9.498, 5.5], [-0.0, 9.498, 5.5], [-4.113, 9.498, 5.5], [2.056, 5.936, 5.5], [-2.056, 5.936, 5.5], [4.113, 2.374, 5.5], [-0.0, 2.374, 5.5], [-6.169, 10.685, 6.13], [-4.113, 7.123, 6.13], [-2.056, 10.685, 6.13], [-2.056, 3.562, 6.13], [-0.0, 7.123, 6.13], [6.169, 3.562, 6.13], [2.056, 3.562, 6.13], [-4.113, 11.872, 7.111], [-2.056, 8.311, 7.111], [-6.169, 8.311, 7.111], [-0.0, 4.749, 7.111], [-4.113, 4.749, 7.111], [2.056, 1.187, 7.111], [4.113, 4.749, 7.111], [-8.225, 9.498, 7.823], [-0.0, 9.498, 7.823], [-4.113, 9.498, 7.823], [2.056, 5.936, 7.823], [-2.056, 5.936, 7.823], [4.113, 2.374, 7.823], [0.0, 2.374, 7.823], [-6.169, 10.685, 8.686], [-4.113, 7.123, 8.686], [-2.056, 10.685, 8.686], [-2.056, 3.562, 8.686], [0.0, 7.123, 8.686], [0.0, 0.0, 8.686], [2.056, 3.562, 8.686], [-4.113, 11.886, 9.508], [-2.055, 8.301, 9.512], [-6.181, 8.307, 9.517], [-0.001, 4.742, 9.513], [-4.103, 4.743, 9.485], [2.046, 1.189, 9.446], [4.113, 4.755, 9.534], [-8.22, 9.447, 10.338], [-0.023, 9.517, 10.344], [-4.125, 9.492, 10.344], [2.078, 5.902, 10.369], [-2.032, 5.944, 10.334], [4.141, 2.423, 10.337], [-0.053, 2.38, 10.351], [-6.162, 10.648, 11.224], [-4.128, 7.137, 11.294], [-2.061, 10.684, 11.161], [-2.052, 3.52, 11.293], [-0.009, 7.125, 11.245], [-0.053, 0.014, 11.29], [2.095, 3.578, 11.282], [-4.105, 11.884, 12.023], [-2.084, 8.318, 12.016], [-6.181, 8.287, 12.068], [0.015, 4.73, 12.026], [-4.094, 4.768, 11.918], [2.06, 1.17, 11.824], [4.102, 4.755, 12.164], [-8.242, 9.648, 12.794], [0.041, 9.392, 12.76], [-4.202, 9.561, 12.732], [1.935, 6.044, 12.818], [-1.991, 5.937, 12.728], [4.043, 2.158, 12.745], [0.138, 2.311, 12.761], [-9.676, 21.19, 14.678], [-2.108, 10.727, 13.593], [-6.996, 20.76, 14.74], [-4.731, 15.786, 14.753], [0.915, 14.802, 14.382], [-7.34, 16.196, 14.771], [-1.916, 15.292, 14.452], [-4.15, 20.266, 14.444], [-0.672, 12.756, 14.805], [-3.522, 13.11, 14.81], [2.251, 12.502, 14.996], [-5.82, 18.293, 14.54], [-6.334, 13.784, 14.892], [-8.609, 18.657, 14.732], [-3.008, 17.828, 14.714], [-11.432, 19.151, 14.791], [0.702, 12.5, 17.08], [-2.07, 12.944, 17.047], [-6.657, 22.684, 17.098], [-4.443, 17.788, 16.969], [-4.896, 13.362, 17.07], [-7.192, 18.23, 16.95], [-1.658, 17.377, 17.032], [-10.05, 18.702, 17.005], [-0.952, 10.475, 16.92], [-3.754, 10.932, 16.951], [-8.387, 20.688, 16.971], [-6.08, 15.759, 17.038], [-0.407, 14.94, 16.79], [-8.932, 16.255, 16.908], [-3.22, 15.327, 16.88], [-5.533, 20.23, 16.923], [-9.868, 20.501, 19.224], [-2.414, 10.261, 19.224], [-7.04, 20.056, 19.224], [-4.727, 15.159, 19.224], [0.928, 14.268, 19.224], [-7.554, 15.604, 19.224], [-1.899, 14.714, 19.224], [-4.213, 19.611, 19.224], [-0.743, 12.265, 19.224], [-3.57, 12.71, 19.224], [-8.197, 22.505, 19.224], [-5.884, 17.607, 19.224], [-0.229, 16.717, 19.224], [-8.711, 18.053, 19.224], [-3.056, 17.162, 19.224], [-5.37, 22.06, 19.224], [0.616, 11.568, 21.44], [-2.211, 12.013, 21.44], [-6.838, 21.808, 21.44], [-4.525, 16.91, 21.44], [-5.039, 12.458, 21.44], [-7.352, 17.356, 21.44], [-1.697, 16.465, 21.44], [-10.18, 17.801, 21.44], [-11.336, 20.249, 21.44], [2.287, 13.571, 21.44], [-8.509, 19.804, 21.44], [-6.196, 14.907, 21.44], [-0.54, 14.016, 21.44], [-2.854, 18.914, 21.44], [-3.368, 14.462, 21.44], [-5.681, 19.359, 21.44]]}, "structure_relaxed_by_DFT": {"cell_angstrom": [[6.169, 3.562, 0.0], [-10.282, 10.685, 0.0], [0.0, 0.0, 26.94]], "elements": ["Ru", "Ru", "Ru", "Ru", "Ru", "Ru", "Ru", "Si", "Si", "Si", "Si", "Si", "Si", "Si", "Ru", "Ru", "Ru", "Ru", "Ru", "Ru", "Ru", "Si", "Si", "Si", "Si", "Si", "Si", "Si", "Ru", "Ru", "Ru", "Ru", "Ru", "Ru", "Ru", "Si", "Si", "Si", "Si", "Si", "Si", "Si", "Ru", "Ru", "Ru", "Ru", "Ru", "Ru", "Ru", "Si", "Si", "Si", "Si", "Si", "Si", "Si", "Ru", "Ru", "Ru", "Ru", "Ru", "Ru", "Ru", "Si", "Si", "Si", "Si", "Si", "Si", "Si", "Cu", "Cu", "Cu", "Cu", "Cu", "Cu", "Cu", "Cu", "Au", "Au", "Au", "Au", "Au", "Au", "Au", "Au", "Cu", "Cu", "Cu", "Cu", "Cu", "Cu", "Cu", "Cu", "Au", "Au", "Au", "Au", "Au", "Au", "Au", "Au", "Cu", "Cu", "Cu", "Cu", "Cu", "Cu", "Cu", "Cu", "Au", "Au", "Au", "Au", "Au", "Au", "Au", "Au", "Cu", "Cu", "Cu", "Cu", "Cu", "Cu", "Cu", "Cu", "Au", "Au", "Au", "Au", "Au", "Au", "Au", "Au"], "positions_angstrom": [[-8.226, 9.498, 5.5], [-0.0, 9.498, 5.5], [-4.113, 9.498, 5.5], [2.056, 5.936, 5.5], [-2.056, 5.936, 5.5], [4.113, 2.374, 5.5], [-0.0, 2.374, 5.5], [-6.169, 10.685, 6.13], [-4.113, 7.123, 6.13], [-2.056, 10.685, 6.13], [-2.056, 3.562, 6.13], [-0.0, 7.123, 6.13], [6.169, 3.562, 6.13], [2.056, 3.562, 6.13], [-4.113, 11.872, 7.111], [-2.056, 8.311, 7.111], [-6.169, 8.311, 7.111], [-0.0, 4.749, 7.111], [-4.113, 4.749, 7.111], [2.056, 1.187, 7.111], [4.113, 4.749, 7.111], [-8.225, 9.498, 7.823], [0.0, 9.498, 7.823], [-4.113, 9.498, 7.823], [2.056, 5.936, 7.823], [-2.056, 5.936, 7.823], [4.113, 2.374, 7.823], [0.0, 2.374, 7.823], [-6.169, 10.685, 8.686], [-4.113, 7.123, 8.686], [-2.056, 10.685, 8.686], [-2.056, 3.562, 8.686], [0.0, 7.123, 8.686], [0.0, 0.0, 8.686], [2.056, 3.562, 8.686], [-4.113, 11.883, 9.488], [-2.058, 8.304, 9.499], [-6.182, 8.298, 9.501], [0.0, 4.743, 9.495], [-4.104, 4.745, 9.454], [2.048, 1.186, 9.422], [4.116, 4.754, 9.515], [-8.217, 9.449, 10.346], [-0.03, 9.509, 10.349], [-4.131, 9.481, 10.341], [2.088, 5.892, 10.362], [-2.028, 5.957, 10.333], [4.146, 2.429, 10.342], [-0.057, 2.381, 10.348], [-6.164, 10.65, 11.187], [-4.126, 7.136, 11.233], [-2.065, 10.672, 11.14], [-2.048, 3.519, 11.231], [-0.013, 7.126, 11.208], [-0.042, 0.017, 11.237], [2.099, 3.584, 11.223], [-4.1, 11.874, 11.965], [-2.095, 8.315, 12.001], [-6.192, 8.274, 12.033], [0.011, 4.737, 11.974], [-4.085, 4.759, 11.846], [2.062, 1.184, 11.781], [4.117, 4.75, 12.12], [-8.252, 9.66, 12.795], [0.07, 9.377, 12.767], [-4.24, 9.568, 12.73], [1.924, 6.047, 12.8], [-1.993, 5.902, 12.736], [4.054, 2.144, 12.756], [0.159, 2.335, 12.756], [-9.665, 21.229, 14.663], [-2.119, 10.739, 13.59], [-6.975, 20.821, 14.722], [-4.78, 15.855, 14.726], [0.943, 14.836, 14.408], [-7.332, 16.233, 14.745], [-1.874, 15.309, 14.461], [-4.061, 20.274, 14.477], [-0.67, 12.761, 14.795], [-3.51, 13.152, 14.806], [2.282, 12.545, 14.97], [-5.797, 18.375, 14.594], [-6.316, 13.827, 14.881], [-8.576, 18.714, 14.706], [-2.999, 17.826, 14.711], [-11.405, 19.182, 14.788], [0.717, 12.569, 17.048], [-2.06, 13.01, 17.025], [-6.644, 22.753, 17.076], [-4.419, 17.841, 16.962], [-4.888, 13.419, 17.044], [-7.185, 18.29, 16.937], [-1.654, 17.443, 17.006], [-10.03, 18.766, 16.982], [-0.946, 10.538, 16.866], [-3.739, 10.984, 16.9], [-8.376, 20.752, 16.927], [-6.074, 15.812, 16.999], [-0.398, 14.993, 16.763], [-8.918, 16.312, 16.873], [-3.223, 15.384, 16.824], [-5.522, 20.295, 16.89], [-9.876, 20.479, 19.162], [-2.422, 10.239, 19.162], [-7.049, 20.034, 19.162], [-4.735, 15.137, 19.162], [0.92, 14.246, 19.162], [-7.563, 15.582, 19.162], [-1.908, 14.692, 19.162], [-4.221, 19.589, 19.162], [-0.751, 12.243, 19.163], [-3.579, 12.688, 19.163], [-8.206, 22.483, 19.163], [-5.892, 17.585, 19.163], [-0.237, 16.695, 19.163], [-8.72, 18.031, 19.163], [-3.065, 17.14, 19.163], [-5.378, 22.038, 19.163], [0.608, 11.546, 21.378], [-2.22, 11.991, 21.378], [-6.846, 21.786, 21.378], [-4.533, 16.888, 21.378], [-5.047, 12.436, 21.378], [-7.361, 17.334, 21.378], [-1.706, 16.443, 21.378], [-10.188, 17.779, 21.378], [-11.345, 20.228, 21.379], [2.278, 13.549, 21.379], [-8.517, 19.782, 21.379], [-6.204, 14.885, 21.379], [-0.549, 13.994, 21.379], [-2.862, 18.892, 21.379], [-3.376, 14.44, 21.379], [-5.69, 19.337, 21.379]]}, "notes_on_the_results": {"warnings": ["The first layer has been pulled out of shape. For 1 of its 8 Cu, the nearest atom of the film's other layers is 3.49 Å away, against 2.67 Å as it was laid. Parting the film just behind that layer wasn't calculated."]}, "run_times": ["search of a film's placings with PET-MAD (134 atoms): 90 s on 16 vCPUs (Intel Xeon).", "r²SCAN+rVV10 relaxation of a slab, 5 runs (64 to 134 atoms): 65 to 1,171 s each on 16 vCPUs (Intel Xeon)."]}